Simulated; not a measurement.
{"formula": "ScRuRhSi", "space_group": "F-43m", "property": "Mössbauer parameters", "of": {"nucleus": "99Ru"}, "method": {"name": "r²SCAN", "program": "dft", "known_error": "In our tests its isomer shifts missed 11 measured ones by 0.06 mm/s on average, of a range of 1.9."}, "notes": ["The parameters are for atoms at rest. Velocities are for the γ ray of 89.4 keV.", "The isomer shift is against Ru metal, from the density at the nucleus by a straight line that is fitted to the measured shifts of 11 sites. Four of those are complex ions, which we calculated in salts of our own choice."], "structure": {"cell": {"a": 6.08}, "sites": [["Sc", "4a", 0, 0, 0], ["Ru", "4c", 0.25, 0.25, 0.25], ["Rh", "4d", 0.75, 0.75, 0.75], ["Si", "4b", 0.5, 0.5, 0.5]], "relaxed_in": "r²SCAN", "starting_structure": "a calculated one from the Open Quantum Materials Database"}, "values": {"sites": {"Ru": {"isomer_shift_mm_per_s": -0.54, "quadrupole_coupling_mm_per_s": 0}}}, "ground_state": {"method": "r²SCAN", "program": "dft", "energy_above_hull_meV_per_atom": 0, "magnetic_order": "none"}, "notes_on_the_results": {"notes": ["By Löwdin's projections, Ru's d orbitals hold 7.59 electrons. These counts move charge from anions to cations, so they compare only between sites with like neighbours, and to about 0.03 electron."]}, "run_times": {"this_property": ["r²SCAN single point with electric field gradients, 2 runs (4 atoms): 16 s (19×19×19 k-mesh) and 26 s (26×26×26 k-mesh) on 4 vCPUs (AMD EPYC).", "r²SCAN single point (4 atoms, 16×16×16 k-mesh): 13 s on 4 vCPUs (AMD EPYC).", "Together these used 3.7 vCPU-minutes."]}}